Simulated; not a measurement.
{"formula": "RbCl", "space_group": "Fm-3m", "property": "sound speeds, the Debye temperature, and rough estimates of the thermal conductivity", "method": {"name": "Christoffel's equation for sound, starting from the crystal as relaxed in BLYP", "program": "dft", "run_in": "BLYP", "by_quantity": ["Debye temperature, longitudinal speed of sound, transverse speed of sound: BLYP, from the elastic constants"], "in_general": "The elastic constants, from strained cells in the ground state's own method, give the speeds and the Debye temperature. Cahill's model gives the conductivity of a glass, and Slack's formula a rough one for the crystal, with no scattering calculated and the anharmonicity guessed from Poisson's ratio. In our test on 51 measured crystals, with r²SCAN's elastic constants, Slack's was typically off by a factor of 2.6, either way. The ground state's own program gives the stresses. Our own scripts fit the elastic constants to them, and apply the published formulas."}, "structure": {"cell": {"a": 6.81}, "sites": [["Rb", "4a", 0, 0, 0], ["Cl", "4b", 0.5, 0.5, 0.5]], "relaxed_in": "BLYP", "starting_structure": "a measured one from the Crystallography Open Database"}, "values": {"longitudinal_sound_speed_of_a_polycrystal_in_km/s": 2.98, "shear_sound_speed_of_a_polycrystal_in_km/s": 1.7, "Debye_mean_of_the_sound_speeds_in_km/s": 1.87, "highest_sound_speed_in_any_direction_in_km/s": 3.31, "lowest_sound_speed_in_any_direction_in_km/s": 1.47, "acoustic_impedance_of_a_polycrystal_in_MRayl": 7.6, "Debye_temperature_from_the_elastic_constants_in_K": 163, "least_lattice_thermal_conductivity_at_300_K_by_Cahill's_model_in_W/(m_K)": 0.3, "lattice_thermal_conductivity_at_300_K_by_Slack's_formula_in_W/(m_K)": 2.5}, "notes_on_the_results": {"notes": ["Sound, from the elastic constants by the DFT code's BLYP: in a polycrystal 2.98 km/s lengthwise and 1.70 in shear, from a bulk modulus of 12.7 GPa, a shear modulus of 7.4 GPa and a density of 2.54 g/cm³. Its acoustic impedance is 7.6 MRayl.", "The three waves' speeds in km/s are 3.31, 1.47 and 1.47 along a. Over all directions they range from 1.47 to 3.31.", "Debye temperature: 163 K, from a mean speed of 1.87 km/s, which is over the single crystal's directions and weights the slowest waves most.", "Cahill's model gives 0.30 W/(m K) at 300 K for the conductivity that its lattice would have as a glass, which is roughly the least that it could have.", "Slack's formula gives 2.5 W/(m K) at 300 K, for 2 atoms in the primitive cell and a Grüneisen parameter of 1.54, which is only guessed from Poisson's ratio, 0.26. No scattering of phonons was calculated."]}, "run_times": {"this_calculation": ["BLYP relaxation in a fixed cell for the elastic constants, 2 runs (2 atoms, 6×6×6 k-mesh, 1 step): 1 s each on 4 vCPUs (Intel Xeon)."]}}